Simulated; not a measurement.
{"formula": "Sr2PtTeO6", "space_group": "C2/m", "property": "Seebeck coefficient against doping and temperature", "of": {"carriers": "electrons"}, "method": {"name": "Boltzmann equation at a constant relaxation time, on r²SCAN's bands with spin–orbit coupling", "program": "The DFT code and BoltzTraP2 26.3.1", "known_error": "In our only tests with gaps over 1 eV in r²SCAN, on three oxides and TiCoSb, whose gaps reach 2.2 eV, it fell short of all 14 measured coefficients, typically by a third."}, "notes": ["BoltzTraP2 interpolated the bands from 296 k-points that symmetry leaves distinct, and misses further points near the edges by about 1 meV.", "Each mass is that of one parabolic band with as many electrons and the same conductivity or Seebeck coefficient.", "The values without an axis are for grains of all orientations side by side. In so low a symmetry the axes are the conductivity's principal ones, which are found anew at each doping and temperature.", "While one sign of carrier conducts, the coefficient depends on how the relaxation time changes with energy, and not on its length. The second set of values has scattering in proportion to the density of states, which in doped crystals missed measurements by more, nearly always falling short, and sometimes had the wrong sign.", "Doping only moves the Fermi level in the static crystal's bands, which is crude at 10²¹ per cm³. Phonon drag and polarons are left out, and whether the crystal can be so doped or so heated isn't calculated.", "The remaining notes are on the crystal's structure and ground state.", "In our tests on compounds of Rh, Ir, Pd, Pt or Au with oxygen or a halogen, the gap in r²SCAN was typically 30 to 50% narrower than HSE06's, which may itself be too wide."], "caution": "Some of these results are doubtful; see the notes after them.", "values": {"net_doping_per_cm3": [1e+18, 1e+19, 1e+20, 1e+21], "seebeck_coefficient_microvolt_per_K": {"300 K": [-685, -486, -290, -107], "600 K": [-758, -560, -362, -169], "900 K": [-796, -597, -399, -202]}, "seebeck_coefficient_with_scattering_by_density_of_states_microvolt_per_K": {"300 K": [-658, -460, -268, -94], "600 K": [-738, -540, -343, -154], "900 K": [-785, -587, -389, -197]}, "seebeck_coefficient_by_axis_microvolt_per_K": {"best conducting": {"300 K": [-682, -484, -287, -99], "600 K": [-745, -546, -348, -152], "900 K": [-778, -580, -381, -184]}, "second": {"300 K": [-689, -491, -294, -109], "600 K": [-759, -561, -363, -169], "900 K": [-796, -597, -399, -202]}, "third": {"300 K": [-675, -478, -288, -170], "600 K": [-836, -638, -441, -250], "900 K": [-867, -669, -470, -264]}}, "conductivity_over_relaxation_time_1e18_per_ohm_m_s": {"300 K": [0.011, 0.11, 1.1, 11], "600 K": [0.011, 0.11, 1.1, 11], "900 K": [0.011, 0.11, 1.1, 11]}, "conductivity_over_relaxation_time_by_axis_1e18_per_ohm_m_s": {"best conducting": {"300 K": [0.018, 0.18, 1.9, 18], "600 K": [0.018, 0.18, 1.8, 17], "900 K": [0.017, 0.17, 1.7, 16]}, "second": {"300 K": [0.013, 0.13, 1.3, 13], "600 K": [0.013, 0.13, 1.3, 14], "900 K": [0.013, 0.13, 1.3, 13]}, "third": {"300 K": [0.002, 0.02, 0.19, 2.0], "600 K": [0.0028, 0.028, 0.29, 3.6], "900 K": [0.0041, 0.041, 0.42, 4.9]}}, "fermi_level_above_the_conduction_band_bottom_eV": {"300 K": [-0.14, -0.08, -0.02, 0.07], "600 K": [-0.33, -0.22, -0.09, 0.06], "900 K": [-0.54, -0.36, -0.18, 0.02]}, "conductivity_mass_in_electron_masses": {"300 K": [2.6, 2.6, 2.6, 2.5], "600 K": [2.5, 2.5, 2.5, 2.5], "900 K": [2.5, 2.5, 2.5, 2.5]}, "seebeck_mass_in_electron_masses": {"300 K": [4.4, 4.4, 4.3, 3.9], "600 K": [3.9, 3.9, 3.9, 3.6], "900 K": [3.5, 3.5, 3.4, 3.3]}, "highest_power_factor_over_relaxation_time_1e10_W_per_m_K2_s": {"300 K": 14, "600 K": 33, "900 K": 47}, "doping_at_that_power_factor_per_cm3": {"300 K": 5e+20, "600 K": 1e+21, "900 K": 1e+21}, "seebeck_coefficient_at_that_power_factor_microvolt_per_K": {"300 K": -154, "600 K": -169, "900 K": -202}, "gap_of_these_bands_eV": 2.0}, "structure": {"cell": {"a": 10.858, "b": 5.39, "c": 5.002, "beta": 108.31}, "sites": [["Sr", "4i", 0.2299, 0, 0.7189], ["Pt", "2a", 0, 0, 0], ["Te", "2d", 0, 0.5, 0.5], ["O", "4i", 0.3308, 0, 0.2327], ["O", "8j", 0.0743, 0.2481, 0.3112]], "relaxed_in": "r²SCAN", "starting_structure": "a calculated one from the Alexandria database"}, "ground_state": {"method": "r²SCAN", "program": "dft", "energy_above_hull_meV_per_atom": 21, "magnetic_order": "none"}, "notes_on_the_results": {"notes": ["The bands have a gap of 2.00 eV, against a gap of 2.01 eV without spin–orbit coupling.", "Within 0.3 eV of their bottom, the conduction bands have minima at a point near k = (0, 0.48, 0.5) (2 valleys) and at Γ (one valley, 0.09 eV higher). Here k is in the reciprocal axes of the conventional cell. Valleys with a barrier of under 15 meV between them count as one.", "The highest power factor is sought among the dopings of 10¹⁷ to 10²¹ per cm³ that give the coefficient the carriers' own sign, and leave the Fermi level within 0.5 eV of the gap. At 600 and 900 K it is still rising at one of those limits."]}, "run_times": {"this_property": ["r²SCAN+SOC single point with band energies, 2 runs (10 atoms, 72 k-points): 12 s (bands at 80 k-points) and 32 s (bands at 236 k-points) on 16 vCPUs (AMD EPYC).", "BoltzTraP2, band interpolation and Boltzmann transport (10 atoms, 5 bands, 296 irreducible k-points): 5 s on 4 vCPUs (AMD EPYC).", "BoltzTraP2, band interpolation and search for valleys (10 atoms, 5 bands, 296 irreducible k-points): 3 s on 4 vCPUs (AMD EPYC).", "Together these used 12 vCPU-minutes."]}}